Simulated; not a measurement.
{"formula": "VS2F5", "space_group": "P1", "property": "orbital make-up of the electronic states", "method": {"name": "r²SCAN+U+rVV10 (U = 1 eV on V), with Löwdin's projections of the states", "program": "our DFT code", "known_error": "In our tests on eleven compounds of Cr to Ni, VASP's U, which acts on other orbitals than our DFT code's, gave the d states 1 to 9 points more of the valence edge, in one made the lowest empty state another band's, and moved the d states' centre up by up to 0.4 eV and the anion's p down by up to 0.6 in the five where those were compared, while another choice of orbitals often changes a share by 10 to 60% of itself."}, "notes": ["Our DFT code projects the states on free atoms' orbitals, made orthogonal by Löwdin's method, and our own script averages over energy, so counts and shares are approximate.", "A shell's centre is the mean energy of the middle 80% of its filled states, over all its element's atoms, and its marks are the means around their 10% and 90% points. Its count includes its share of the bonds, so a formally empty shell has one too.", "What a shell has below the lowest energy that is counted, as in the 2s bands of N, O and F, is left out, so its count can be short.", "Energies are from the Fermi level, and states are counted down to −12 eV. A shell may have gaps between its marks, so its centre is a mean and needn't be a level. Weight in a distant band can pull a mark far out, and the centre too.", "The U lowers the filled states of the shell that it acts on and raises the empty ones, so these figures depend on its size.", "Densities of states are of both spins, and are converged to about 5%, except beside narrow peaks and in dips. Those at the Fermi level are averaged over about 0.1 eV, so beside a steep edge they take in its tail.", "The rest of the states lies in shells that aren't named, such as most elements' outer s, or in no orbital, as between the atoms. Most metals' empty p shells aren't projected on, so their neighbours' counts and shares take in part of that weight.", "The remaining notes are on the crystal's structure and ground state.", "r²SCAN+U+rVV10 can choose the wrong magnetic order, or give one to a crystal that really has none.", "A U can give moments to a compound with one d electron that really has none, as it does the metal SrVO₃, and VO₂, whose ions really pair."], "caution": "The crystal's structure or ground state is in some doubt; see the notes after the results.", "structure": {"cell": {"a": 3.857, "b": 5.952, "c": 6.186, "alpha": 71.76, "beta": 74.06, "gamma": 75.18}, "sites": [["V", "1a", 0, 0, 0], ["S", "1a", 0.5135, 0.4983, 0.5061], ["S", "1a", 0.7648, 0.6682, 0.5996], ["F", "1a", 0.1111, 0.6864, 0.0672], ["F", "1a", 0.1152, 0.0607, 0.6925], ["F", "1a", 0.5009, 0.9978, 0.0088], ["F", "1a", 0.8513, 0.9341, 0.3677], ["F", "1a", 0.8778, 0.2956, 0.0249]], "relaxed_in": "r²SCAN+U+rVV10 (U = 1 eV on V)", "starting_structure": "a calculated one from the Alexandria database"}, "values": {"filled_shells": {"V 3d": {"electrons_per_atom": 2.8, "centre_eV": -5.5, "lower_mark_eV": -7.8, "upper_mark_eV": -1.8}, "S 3p": {"electrons_per_atom": 3.5, "centre_eV": -4.34, "lower_mark_eV": -8.0, "upper_mark_eV": -1.6}, "F 2p": {"electrons_per_atom": 5.5, "centre_eV": -5.86, "lower_mark_eV": -7.7, "upper_mark_eV": -4.5}}, "states_at_the_fermi_level_per_eV_per_atom": null, "mean_states_per_eV_per_atom_in_ranges_from_the_fermi_level": {"−1.5 to 0 eV": 0.083, "−0.3 to 0 eV": 0.1, "0 to 0.3 eV": 0.42, "0 to 1.5 eV": 0.45}, "shares_at_the_fermi_level_percent": {"V 3d": 67, "F 2p": 17, "S 3p": 14, "the rest": 2}, "states_at_the_fermi_level_per_eV_per_atom_of_its_element": null}, "ground_state": {"method": "r²SCAN+U+rVV10", "program": "our DFT code", "energy_above_hull_meV_per_atom": 137, "magnetic_order": "antiferromagnetic", "kind_of_order_is_decided_in_this_method": false}, "notes_on_the_results": {"notes": ["No value is given for the states at the Fermi level, since the states vary too steeply with energy there for an average to describe them.", "Within 1.5 eV of the Fermi level the density of states, per eV and atom and averaged over about 0.1 eV, is highest (0.76) at the upper end of that range. Unaveraged, it is under 0.002, as in a gap or a very light band, from about −1.73 to −1.38 eV.", "The remaining notes are on the crystal's structure and ground state.", "The electrons with a U may settle in several states, and this is the lowest that a search found in this cell.", "The crystal comes out as a metal with its U, which suits insulators: a U favours moments, and an order of charges or orbitals that would open a gap can be missed."]}, "run_times": {"this_property": ["Our DFT code, r²SCAN+U+rVV10 single point with density of states (32 atoms, 100 k-points, 630-point k-mesh for the density of states, spin-polarised): 9.3 min on 16 vCPUs (AMD EPYC)."]}}